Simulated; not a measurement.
{"step": "CH3NH2* → CH2NH2* + H*", "face": "ZrSi₂(021)", "about": "Part of a network of reactions for the thermal atomic layer deposition of ZrSi2 on itself. The slab was cut from the crystal at rev-vdW-DF2's lattice (a = 3.698, b = 14.789, c = 3.674 Å), and is 8.9 Å thick, with its lowest 56% of atoms held and Si outermost. In rev-vdW-DF2 it had the lowest surface energy, by only 2.8%, of 36 endings of 9 low-index faces that aren't polar, each in its smallest cell, at chemical potentials midway between those of the film's equilibria with its two neighbouring solids. In rev-vdW-DF2's tests of this slab with Cl, CO and an adatom, a finer k-mesh than the energies' moved an energy of adsorption by up to 0.02 eV (1.3%), a wider cell (where the site was the same) by 0.03 eV (2.3%), and more held layers by 0.10 eV (7.1%), where the percentages are of those energies' mean size. By rev-vdW-DF2's static energies this ending would take up more Si even at the film's Si-poor limit, so a lone fragment here binds to a face that would probably be partly covered.", "method": "Plane-wave PAW DFT in our DFT code. rev-vdW-DF2 made the structures and vibrations, from starts that learned potentials proposed, and r²SCAN+rVV10, optB88-vdW and RPBE are single points on those structures. optB88-vdW is close kin to rev-vdW-DF2, so their agreement shows little, and RPBE has no dispersion, so it binds large fragments too weakly. A star marks what is adsorbed. Each fragment is alone in its cell on a clean face, where a film that grows is crowded and rough. Energies are electronic, with no zero-point energy unless they say so. The slab is Zr18Si36, with its lowest 30 atoms held, in a cell of 0.92 nm² by 25 Å, with a dipole correction. Its k-mesh is 2×2 shifted for structures and 3×3 for energies, which are extrapolated from a Gaussian smearing of 0.2 eV. Each energy had a search for lower electronic states. rev-vdW-DF2's also tested for a magnet, and the other methods have spin only where it found one. Wavenumbers are with the slab held still, so by the reduced mass the stretch of a bond to one of its atoms is too low, by up to about half where that atom is much the lighter. Reactants and products are each at their lowest found, and apart, from runs that aren't among those timed here. Free molecules and solids were relaxed in rev-vdW-DF2 too, in cells and meshes of their own, and each method has one cutoff for them and the slab. Atoms count as bonded within 1.22 times the sum of their covalent radii plus 0.1 Å, and hollows of different stacking aren't told apart.", "search": "The learned potential PET-MAD began 18 scans and 40 guesses with the bonds half made, and refined the lowest, which it also tried at 24 other places. Another learned potential climbed from 32 copies of the lowest tops. DFT tried 3 of the lowest paths, and a lower one may exist. Moves between sites and conformers are taken to be faster than the step. One calculator jumped between all these structures, which is the likely cause of any warning on its trajectory's energy.", "known_errors": ["Against 15 barriers of small molecules on Ru, Rh, Ir and NiAl, derived from measurements (three are those of functionals that match molecular beams, one of them RPBE), the mean absolute error was 0.41 eV (46% of the mean size) in rev-vdW-DF2, 0.50 (55%) in r²SCAN+rVV10, 0.35 (39%) in optB88-vdW and 0.16 (18%) in RPBE. On average rev-vdW-DF2 put the 7 from the gas 0.56 eV (77%) too low, the 5 splittings on the surface 0.29 eV (31%) too low and the 3 recombinations 0.28 eV (22%) too high. In rev-vdW-DF2, 29 differences between them of over 0.2 eV (0.87 on average) were 58% off, and 86% had the right sign. So rev-vdW-DF2 missed our pass mark (0.2 eV and 25%, with differences under 50% off and 85% right in sign). RPBE met it. Trends between faces are barely tested. No measured case had a halogen, a precursor or a large ligand, or was on Mo or a silicide.", "A random 162 steps were searched again on PET-MAD alone, about three times as hard and from another seed. In rev-vdW-DF2 its top was over 0.1 eV lower (about 14% of a typical barrier) in 24, and that much higher in 11. Only 10 of the lower ones were converged saddles that lead to the products, and those were at most 0.5 eV lower.", "As a test of the program alone, VASP made r²SCAN+rVV10 single points on the same structures for 1099 steps of smaller fragments without spin. Its barriers differed from our DFT code's by a mean 0.004 eV (0.6% of their mean size), and by at most 0.03."], "outcome": "The top is a saddle that was converged on DFT's forces, with a negative curvature along its mode. DFT relaxations from its two sides gave the structures before and after it. Those could stop at 0.05 eV/Å, so either may be a shelf and no true minimum.", "top_above_the_reactants_eV": {"rev-vdW-DF2": 1.17, "r²SCAN+rVV10": 1.18, "optB88-vdW": 1.28, "RPBE": 1.42, "range": "0.25 eV, 20% of their mean size (0.11 eV without RPBE)"}, "top_above_the_free_molecule_eV": {"rev-vdW-DF2": 0.09, "r²SCAN+rVV10": 0.05, "optB88-vdW": 0.18, "RPBE": 0.96, "range": "0.91 eV, 284% of their mean size (0.13 eV without RPBE)", "signs": "agree"}, "reaction_energy_eV": {"rev-vdW-DF2": -0.67, "r²SCAN+rVV10": -0.81, "optB88-vdW": -0.62, "RPBE": -0.46, "range": "0.35 eV, 55% of their mean size (0.19 eV without RPBE)", "signs": "agree"}, "rates": {"about": "By transition-state theory, at kT/h over the highest in free energy of the top and the two sides, with no tunnelling, diffusion or count of equivalent paths. Where two fragments meet, a constant is per site, and is to be multiplied by both coverages. The adsorbate's atoms vibrate harmonically on a rigid slab, with imaginary modes and those under 50 cm⁻¹ raised to that, which understates the entropy of what is loosely bound.", "°C": [200, 300, 400], "forward": {"rev-vdW-DF2_zero_point_change_to_the_top_eV": -0.19, "rev-vdW-DF2_prefactor_over_the_top_at_300_°C_per_s": "8.9e+11", "log10_rate_constant_per_s": {"rev-vdW-DF2": [1.5, 3.4, 4.7], "r²SCAN+rVV10": [1.4, 3.2, 4.6], "optB88-vdW": [0.4, 2.4, 3.8], "RPBE": [-1.1, 1.2, 2.8], "range": [2.6, 2.2, 1.9], "range_without_RPBE": [1.1, 1.0, 0.9]}}, "backward": {"rev-vdW-DF2_zero_point_change_to_the_top_eV": -0.07, "rev-vdW-DF2_prefactor_over_the_top_at_300_°C_per_s": "6.0e+12", "log10_rate_constant_per_s": {"rev-vdW-DF2": [-6.1, -2.8, -0.4], "r²SCAN+rVV10": [-7.8, -4.1, -1.6], "optB88-vdW": [-6.8, -3.3, -0.9], "RPBE": [-6.5, -3.1, -0.7], "range": [1.7, 1.3, 1.2], "range_without_RPBE": [1.7, 1.3, 1.2]}}, "from_the_gas": {"about": "Of an ideal gas that is trapped at every collision, and then either leaves or takes this step, on 15 sites a nm².", "collisions_per_site_and_s_at_10_Pa": [14000.0, 13000.0, 12000.0], "log10_chance_per_collision": {"rev-vdW-DF2": [-4.7, -4.7, -4.6], "r²SCAN+rVV10": [-4.3, -4.3, -4.3], "optB88-vdW": [-5.7, -5.5, -5.3], "RPBE": [-14.0, -12.3, -11.1], "range": [9.7, 8.0, 6.8], "range_without_RPBE": [1.4, 1.2, 1.0]}}}, "in_rev-vdW-DF2": {"apart": {"CH3NH2*": "N to 1 Zr", "CH2NH2*": "C to 1 Si; N to 1 Zr", "H*": "H to 1 Si and 1 Zr"}, "along_the_path": {"before": {"eV_against_the_top_on_the_structures_mesh": -1.12, "parting_C1–H2_Å": 1.1, "bonded": "N to 1 Si"}, "top": {"eV_against_the_top_on_the_structures_mesh": 0.0, "parting_C1–H2_Å": 1.68, "bonded": "C to 1 Zr; H to 1 Si and 1 Zr; N to 1 Si"}, "after": {"eV_against_the_top_on_the_structures_mesh": -0.45, "parting_C1–H2_Å": 2.75, "bonded": "C to 1 Zr; H to 1 Si and 2 Zr; N to 1 Si"}}, "at_the_top": {"bonds_to_the_slab_Å": {"C1–Zr(s)": [2.51], "H2–Si(s)": [1.8], "H2–Zr(s)": [2.03], "N5–Si(s)": [1.94]}, "own_bonds_Å": {"C1–H3": 1.1, "C1–H4": 1.1, "C1–N5": 1.49, "N5–H6": 1.03, "N5–H7": 1.04}, "bader_charge_e": -0.68, "bader_charges_e": {"C1": -0.02, "H2": -0.24, "H3": 0.03, "H4": 0.02, "N5": -1.23, "H6": 0.37, "H7": 0.38}, "work_function_eV": {"clean": 4.95, "with_it": 4.02}, "d_band_centre_of_the_bonded_atoms_when_clean_eV": 1.3, "largest_move_of_a_slab_atom_Å": 0.29, "wavenumbers_cm-1": "917i 136 162 240 316 408 608 688 732 942 1022 1068 1189 1249 1364 1432 1543 2929 2990 3111 3257", "structure_Å": "C1 0.00 0.00 1.28; H2 -1.52 -0.22 0.59; H3 0.59 0.93 1.28; H4 -0.56 -0.06 2.22; N5 0.94 -1.15 1.16; H6 1.65 -1.20 1.91; H7 0.42 -2.05 1.18; Zr(s) -0.66 0.52 -1.09; Si(s) -3.21 0.02 0.01; Si(s) 1.67 -1.10 -0.65"}}, "notes": ["No barrier was sought between the gas and its adsorbed state."], "run_times": ["a search for a fragment's poses with the learned potential PET-MAD (61 atoms): 139 s on 16 vCPUs (AMD EPYC).", "a search for a step's saddles with the learned potential PET-MAD (61 atoms): 686 s on 16 vCPUs (Intel Xeon).", "rev-vdW-DF2 search for a saddle and its ends in our DFT code, with the learned potential PET-MAD choosing the steps, 2 runs (61 atoms): 468 to 644 s each on 16 vCPUs (Intel Xeon).", "rev-vdW-DF2 relaxation of a slab in our DFT code (54 atoms): 18 s on 16 vCPUs (AMD EPYC).", "rev-vdW-DF2 single point on a slab in our DFT code, with a search for lower electronic states, 3 runs (54 to 61 atoms): 11 to 153 s each on 16 vCPUs (AMD EPYC, Intel Xeon).", "r²SCAN+rVV10 single point on a slab in our DFT code, with a search for lower electronic states, 2 runs (54 to 61 atoms): 105 to 125 s each on 16 vCPUs (Intel Xeon).", "optB88-vdW single point on a slab in our DFT code, with a search for lower electronic states, 2 runs (54 to 61 atoms): 50 to 51 s each on 16 vCPUs (Intel Xeon).", "RPBE single point on a slab in our DFT code, with a search for lower electronic states, 2 runs (54 to 61 atoms): 16 to 38 s each on 16 vCPUs (AMD EPYC, Intel Xeon).", "searches for saddles and their ends with a learned potential, and not DFT (61 atoms): 35 s on one shared H100.", "rev-vdW-DF2 force constants of an adsorbate by finite differences in our DFT code, 2 runs (61 atoms): 224 to 408 s each on 16 vCPUs (Intel Xeon)."]}